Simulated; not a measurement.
{"formula": "V4NiRu5", "space_group": "P4/mmm", "property": "relaxed structure and formation energy", "method": {"name": "r²SCAN", "program": "dft", "known_error": "On magnetic metals in our tests, it missed measured formation enthalpies by 0.08 eV per atom and volumes by 2% on average. Its competing phases and elements may have used any of our builds. Put on one zero, their energies agreed within 0.13 meV per atom in nine of ten, but about one magnetic run in fifty ended in another state."}, "notes": ["A learned potential took the relaxation's first steps, and DFT finished it. No distortion of lower symmetry was looked for, except any that an order of spins or orbitals brings, so the crystal may be unstable against one.", "The hull is built from a list of measured and predicted phases of these elements, in the same method. Most of those were relaxed by a learned potential and then loosely by DFT, which in a few left the potential's cell as it was.", "In our tests the cohesive energies of 22 transition metals missed by 0.4 eV per atom on average, and a compound carries its elements' errors in proportion.", "The states at the Fermi level are averaged over about 0.1 eV.", "A label such as V1 counts that element's sites, in the structure's order.", "The formation energy is relative to bcc V, ferromagnetic fcc Ni and hcp Ru.", "Our list of phases has no other structure of this formula, so none was compared.", "r²SCAN can give a metal moments that are too large, or that the real one lacks, and can choose the wrong order."], "structure": {"cell": {"a": 3.013, "c": 14.481}, "sites": [["V", "2g", 0, 0, 0.1849], ["V", "2g", 0, 0, 0.3955], ["Ni", "1a", 0, 0, 0], ["Ru", "1d", 0.5, 0.5, 0.5], ["Ru", "2h", 0.5, 0.5, 0.0972], ["Ru", "2h", 0.5, 0.5, 0.2958]], "relaxed_in": "r²SCAN", "before_relaxation": {"source": "a calculated one from the Alexandria database", "space_group": "P4/mmm", "cell": {"a": 3.035, "c": 14.606}, "sites": [["V", "2g", 0, 0, 0.1849], ["V", "2g", 0, 0, 0.3952], ["Ni", "1a", 0, 0, 0], ["Ru", "1d", 0.5, 0.5, 0.5], ["Ru", "2h", 0.5, 0.5, 0.0976], ["Ru", "2h", 0.5, 0.5, 0.2957]]}}, "values": {"formation_energy_eV_per_atom": -0.249, "energy_above_hull_meV_per_atom": 45, "cohesive_energy_eV_per_atom": 5.73, "band_gap_eV": 0.0, "states_at_fermi_level_per_eV_per_atom": 0.78, "unenhanced_sommerfeld_coefficient_mJ_per_K2_per_mol_of_atoms": 1.83, "density_g_per_cm3": 9.7, "volume_Å3_per_atom": 13.14, "magnetic_order": "ferrimagnetic", "kind_of_order_is_decided_in_this_method": true, "net_moment_μB_per_formula_unit": 0.66, "dimensions_of_bonding": 3, "is_polar": false, "nearest_neighbours_Å": {"V–Ru": 2.48, "Ni–Ru": 2.55}, "neighbours": {"V1": "8 Ru (4 at 2.48 and 4 at 2.67 Å), 1 Ni at 2.68 Å and 5 V (4 at 3.01 and 1 at 3.05 Å)", "V2": "8 Ru (4 at 2.57 and 4 at 2.61 Å) and 6 V (4 at 3.01, 1 at 3.03 and 1 at 3.05 Å)", "Ni": "8 Ru at 2.55 Å, 2 V at 2.68 Å and 4 Ni at 3.01 Å", "Ru1": "8 V at 2.61 Å and 6 Ru (2 at 2.96 and 4 at 3.01 Å)", "Ru2": "4 V at 2.48 Å, 4 Ni at 2.55 Å and 6 Ru (1 at 2.81, 1 at 2.88 and 4 at 3.01 Å)", "Ru3": "8 V (4 at 2.57 and 4 at 2.67 Å) and 6 Ru (1 at 2.88, 1 at 2.96 and 4 at 3.01 Å)"}, "lowest_mixture_of_other_formulas": [{"formula": "V3Ru5", "space_group": "Pbam", "share_of_atoms": 0.7, "formation_energy_eV_per_atom": -0.29, "structure_is_by_analogy": true}, {"formula": "V5Ru3", "space_group": "Cmmm", "share_of_atoms": 0.167, "formation_energy_eV_per_atom": -0.367, "structure_is_from": "Alexandria"}, {"formula": "VNi3", "space_group": "I4/mmm", "share_of_atoms": 0.133, "formation_energy_eV_per_atom": -0.223, "structure_is_from": "the Materials Project"}], "energy_above_that_mixture_meV_per_atom": 45}, "run_times": {"relaxation_and_ground_state": ["The learned potential PET-OMat, first guess at the structure, which DFT may not use (10 atoms): 8 s on 4 vCPUs (Intel Xeon).", "r²SCAN single point, 4 runs (spin-polarised): from 30 s (10 atoms, 64 k-points) to 4.0 min (20 atoms, 128 k-points, light settings) on 4 vCPUs (AMD EPYC), summing to 10 min.", "r²SCAN single point, 4 runs (20 atoms, 128 k-points, spin-polarised, light settings): 48 s to 4.5 min each on 16 vCPUs (AMD EPYC), summing to 12 min.", "r²SCAN relaxation, 3 runs (spin-polarised): from 15 s (10 atoms, 288 k-points, 5 steps) to 67 s (20 atoms, 338 k-points, 6 steps) on 16 vCPUs (AMD EPYC), summing to 1.9 min.", "r²SCAN relaxation (10 atoms, 288 k-points, 6 steps): 18 s on 4 vCPUs (AMD EPYC).", "r²SCAN single point, 44 runs: from 10 s (10 atoms, 256 k-points, light settings) to 58 s (20 atoms, 128 k-points, spin-polarised, light settings) on 4 vCPUs (AMD EPYC), summing to 23 min.", "r²SCAN single point, 8 runs (20 atoms, spin-polarised): from 28 s to 44 s (both of those: 128 k-points, light settings) on 16 vCPUs, summing to 4.8 min.", "r²SCAN single point, with its SCF unconverged, 2 runs (20 atoms, 128 k-points, spin-polarised, light settings): 3.7 to 4.0 min each on 4 vCPUs (AMD EPYC).", "r²SCAN single point with band energies (10 atoms, 676 k-points, bands at 175 k-points, spin-polarised): 26 s on 16 vCPUs (AMD EPYC).", "Together these used 7.9 vCPU-hours."]}}